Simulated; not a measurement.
{"series": "decomposition of an adsorbed fragment, as the site changes (reaction: CH₂* → CH* + H*; crystal: Ge; face: (001)-2×1; cover of the other sites: none)", "what_changes": "the site", "about": "These values are gathered from the members' own records, and the series may have further members that aren't given here. A pair of members is compared in the methods that have both. The methods disagree on it if two put it in opposite orders, each by more than any stated margin, and it's otherwise too close to tell if one is within that margin. Signs are counted likewise. A percentage is null where the mean size is within the margin. Agreement between methods doesn't show that they're right.", "quantities": [{"quantity": "the barrier from the lowest earlier minimum on the surface to the saddle, in eV", "methods_and_checks": ["Plane-wave PAW DFT on slabs in the DFT code, with no zero-point terms. A learned potential proposed the structures, r²SCAN+rVV10 converged them, and any other method is a single point on those. This sort of step missed our check against measurements. Against a barrier that we estimated from the measured lifetime of SiH₃ on Si(001) and an assumed prefactor, with zero-point terms added and the lowest of our mechanisms, r²SCAN+rVV10 was 0.34 eV too low (36% of its size). On the same structures the error was 0.34 eV (37%) in HSE06-D3(BJ), 0.53 eV (56%) in rev-vdW-DF2, 0.40 eV (43%) in RPBE. RPBE has no dispersion term, so can put a state that dispersion binds, as it does a large adsorbed molecule, far too high. The methods' agreement is therefore also counted without it."], "members": [{"member": "bridging neighbouring atoms of two dimers in one row (Ge and Ge)", "note": "Its own record lists a doubt.", "r²SCAN+rVV10": 2.76, "HSE06-D3(BJ)": 2.98, "rev-vdW-DF2": 2.65, "RPBE": 2.75}, {"member": "bridging the two atoms of one dimer (Ge and Ge)", "note": "Its own record lists a doubt.", "r²SCAN+rVV10": 2.53, "HSE06-D3(BJ)": 2.74, "rev-vdW-DF2": 2.43, "RPBE": 2.49}], "agreement": {"margin": 0.03, "all methods but RPBE": {"on_each_member's_sign": {"agree": 2, "disagree": 0}, "on_each_pair's_order": {"agree": 1, "disagree": 0}}, "all methods": {"on_each_member's_sign": {"agree": 2, "disagree": 0}, "on_each_pair's_order": {"agree": 1, "disagree": 0}}, "HSE06-D3(BJ) against r²SCAN+rVV10": {"on_each_member's_sign": {"agree": 2, "disagree": 0}, "on_each_pair's_order": {"agree": 1, "disagree": 0}, "mean_difference": 0.215, "mean_absolute_difference_as_percent_of_the_mean_size": 8.1, "mean_absolute_difference_in_changes_between_members_as_percent_of_their_mean_size": 4.3}, "rev-vdW-DF2 against r²SCAN+rVV10": {"on_each_member's_sign": {"agree": 2, "disagree": 0}, "on_each_pair's_order": {"agree": 1, "disagree": 0}, "mean_difference": -0.105, "mean_absolute_difference_as_percent_of_the_mean_size": 4.0, "mean_absolute_difference_in_changes_between_members_as_percent_of_their_mean_size": 4.3}, "RPBE against r²SCAN+rVV10": {"on_each_member's_sign": {"agree": 2, "disagree": 0}, "on_each_pair's_order": {"agree": 1, "disagree": 0}, "mean_difference": -0.025, "mean_absolute_difference_as_percent_of_the_mean_size": 0.9, "mean_absolute_difference_in_changes_between_members_as_percent_of_their_mean_size": 13.0}}}, {"quantity": "the largest rise on the whole way from the reactants to the products, any desorption included, in eV", "methods_and_checks": ["Plane-wave PAW DFT on slabs in the DFT code, with no zero-point terms. A learned potential proposed the structures, r²SCAN+rVV10 converged them, and any other method is a single point on those. This sort of step missed our check against measurements. Against a barrier that we estimated from the measured lifetime of SiH₃ on Si(001) and an assumed prefactor, with zero-point terms added and the lowest of our mechanisms, r²SCAN+rVV10 was 0.34 eV too low (36% of its size). On the same structures the error was 0.34 eV (37%) in HSE06-D3(BJ), 0.53 eV (56%) in rev-vdW-DF2, 0.40 eV (43%) in RPBE. RPBE has no dispersion term, so can put a state that dispersion binds, as it does a large adsorbed molecule, far too high. The methods' agreement is therefore also counted without it."], "members": [{"member": "bridging neighbouring atoms of two dimers in one row (Ge and Ge)", "note": "Its own record lists a doubt.", "r²SCAN+rVV10": 2.76, "HSE06-D3(BJ)": 2.98, "rev-vdW-DF2": 2.65, "RPBE": 2.75}, {"member": "bridging the two atoms of one dimer (Ge and Ge)", "note": "Its own record lists a doubt.", "r²SCAN+rVV10": 2.53, "HSE06-D3(BJ)": 2.74, "rev-vdW-DF2": 2.43, "RPBE": 2.49}], "agreement": {"margin": 0.03, "all methods but RPBE": {"on_each_member's_sign": {"agree": 2, "disagree": 0}, "on_each_pair's_order": {"agree": 1, "disagree": 0}}, "all methods": {"on_each_member's_sign": {"agree": 2, "disagree": 0}, "on_each_pair's_order": {"agree": 1, "disagree": 0}}, "HSE06-D3(BJ) against r²SCAN+rVV10": {"on_each_member's_sign": {"agree": 2, "disagree": 0}, "on_each_pair's_order": {"agree": 1, "disagree": 0}, "mean_difference": 0.215, "mean_absolute_difference_as_percent_of_the_mean_size": 8.1, "mean_absolute_difference_in_changes_between_members_as_percent_of_their_mean_size": 4.3}, "rev-vdW-DF2 against r²SCAN+rVV10": {"on_each_member's_sign": {"agree": 2, "disagree": 0}, "on_each_pair's_order": {"agree": 1, "disagree": 0}, "mean_difference": -0.105, "mean_absolute_difference_as_percent_of_the_mean_size": 4.0, "mean_absolute_difference_in_changes_between_members_as_percent_of_their_mean_size": 4.3}, "RPBE against r²SCAN+rVV10": {"on_each_member's_sign": {"agree": 2, "disagree": 0}, "on_each_pair's_order": {"agree": 1, "disagree": 0}, "mean_difference": -0.025, "mean_absolute_difference_as_percent_of_the_mean_size": 0.9, "mean_absolute_difference_in_changes_between_members_as_percent_of_their_mean_size": 13.0}}}, {"quantity": "the reaction energy, in eV", "methods_and_checks": ["Plane-wave PAW DFT on slabs in the DFT code, with no zero-point terms. A learned potential proposed the structures, r²SCAN+rVV10 converged them, and any other method is a single point on those. This sort of step missed our check against measurements. Against a barrier that we estimated from the measured lifetime of SiH₃ on Si(001) and an assumed prefactor, with zero-point terms added and the lowest of our mechanisms, r²SCAN+rVV10 was 0.34 eV too low (36% of its size). On the same structures the error was 0.34 eV (37%) in HSE06-D3(BJ), 0.53 eV (56%) in rev-vdW-DF2, 0.40 eV (43%) in RPBE. RPBE has no dispersion term, so can put a state that dispersion binds, as it does a large adsorbed molecule, far too high. The methods' agreement is therefore also counted without it."], "members": [{"member": "bridging neighbouring atoms of two dimers in one row (Ge and Ge)", "note": "Its own record lists a doubt.", "r²SCAN+rVV10": 0.67, "HSE06-D3(BJ)": 0.82, "rev-vdW-DF2": 0.72, "RPBE": 0.71}, {"member": "bridging the two atoms of one dimer (Ge and Ge)", "note": "Its own record lists a doubt.", "r²SCAN+rVV10": 0.95, "HSE06-D3(BJ)": 1.09, "rev-vdW-DF2": 1.07, "RPBE": 1.16}], "agreement": {"margin": 0.03, "all methods but RPBE": {"on_each_member's_sign": {"agree": 2, "disagree": 0}, "on_each_pair's_order": {"agree": 1, "disagree": 0}}, "all methods": {"on_each_member's_sign": {"agree": 2, "disagree": 0}, "on_each_pair's_order": {"agree": 1, "disagree": 0}}, "HSE06-D3(BJ) against r²SCAN+rVV10": {"on_each_member's_sign": {"agree": 2, "disagree": 0}, "on_each_pair's_order": {"agree": 1, "disagree": 0}, "mean_difference": 0.145, "mean_absolute_difference_as_percent_of_the_mean_size": 17.9, "mean_absolute_difference_in_changes_between_members_as_percent_of_their_mean_size": 3.6}, "rev-vdW-DF2 against r²SCAN+rVV10": {"on_each_member's_sign": {"agree": 2, "disagree": 0}, "on_each_pair's_order": {"agree": 1, "disagree": 0}, "mean_difference": 0.085, "mean_absolute_difference_as_percent_of_the_mean_size": 10.5, "mean_absolute_difference_in_changes_between_members_as_percent_of_their_mean_size": 25.0}, "RPBE against r²SCAN+rVV10": {"on_each_member's_sign": {"agree": 2, "disagree": 0}, "on_each_pair's_order": {"agree": 1, "disagree": 0}, "mean_difference": 0.125, "mean_absolute_difference_as_percent_of_the_mean_size": 15.4, "mean_absolute_difference_in_changes_between_members_as_percent_of_their_mean_size": 60.7}}}]}